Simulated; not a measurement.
{"formula": "NaCuGaF6", "space_group": "C2/c", "property": "relaxed structure and formation energy", "method": {"name": "r²SCAN+U (U = 3 eV on Cu)", "program": "dft", "known_error": "On oxides, oxysalts and halides of mono- and divalent Cu in our tests, each left out of the fit of its elements' energies, it missed measured formation enthalpies by 0.02 eV per atom on average. Its competing phases and elements may have used any of our builds. Put on one zero, their energies agreed within 0.13 meV per atom in nine of ten, but about one magnetic run in fifty ended in another state."}, "notes": ["A learned potential took the relaxation's first steps, and DFT finished it. No distortion of lower symmetry was looked for, except any that an order of spins or orbitals brings, so the crystal may be unstable against one.", "The hull is built from a list of measured and predicted phases of these elements, in the same method. Most of those were relaxed by a learned potential and then loosely by DFT, which in a few left the potential's cell as it was.", "The energies of the metals with a U, and of O₂, F₂ and Cl₂, each have a shift that is fitted to measured formation enthalpies.", "A label such as F1 counts that element's sites, in the structure's order.", "The formation energy is relative to bcc Na, Cu's fitted energy, α-Ga and F₂'s fitted energy.", "Our list of phases has no other structure of this formula, so none was compared.", "In our tests on five chlorides and bromides, the gap in r²SCAN with a U was up to 1.5 eV too narrow. We have tested no fluoride, whose gap may be several eV too narrow.", "r²SCAN+U can choose the wrong magnetic order, or give one to a crystal that really has none.", "With a U, an order of the d orbitals can distort a crystal far more than it really does."], "caution": "Some of these results are doubtful; see the notes after them.", "structure": {"cell": {"a": 5.086, "b": 9.133, "c": 9.652, "beta": 91.06}, "sites": [["Na", "4a", 0, 0, 0], ["Cu", "4e", 0, 0.3322, 0.25], ["Ga", "4e", 0, 0.6634, 0.25], ["F", "8f", 0.1435, 0.4864, 0.6415], ["F", "8f", 0.1781, 0.1841, 0.6469], ["F", "8f", 0.1984, 0.1766, 0.1357]], "relaxed_in": "r²SCAN+U (U = 3 eV on Cu)", "before_relaxation": {"source": "a calculated one from the Alexandria database", "space_group": "P-31c", "cell": {"a": 5.263, "c": 9.834}, "sites": [["Na", "2b", 0, 0, 0], ["Cu", "2c", "1/3", "2/3", 0.25], ["Ga", "2d", "2/3", "1/3", 0.25], ["F", "12i", 0.0178, 0.3726, 0.6415]]}}, "values": {"formation_energy_eV_per_atom": -2.612, "energy_above_hull_meV_per_atom": 10, "band_gap_eV": 2.83, "gap_is_direct": false, "least_direct_gap_eV": 2.87, "density_g_per_cm3": 4.0, "volume_Å3_per_atom": 12.45, "magnetic_order": "ferromagnetic", "kind_of_order_is_decided_in_this_method": false, "net_moment_μB_per_formula_unit": 1.0, "dimensions_of_bonding": 3, "is_polar": false, "nearest_neighbours_Å": {"Ga–F": 1.88, "Cu–F": 1.91, "Na–F": 2.29}, "neighbours": {"Na": "6 F (2 at 2.29, 2 at 2.30 and 2 at 2.37 Å) [NaF₆ octahedron]", "Cu": "6 F (2 at 1.91, 2 at 2.07 and 2 at 2.10 Å) [CuF₆ octahedron, uneven bonds, angles 76 to 96°]", "Ga": "6 F (4 at 1.88 and 2 at 1.95 Å) [GaF₆ octahedron, angles 83 to 93°]", "F1": "1 Ga at 1.88 Å, 1 Cu at 2.10 Å and 1 Na at 2.29 Å", "F2": "1 Cu at 1.91 Å, 1 Ga at 1.95 Å (Cu–F–Ga 101°) and 1 Na at 2.37 Å", "F3": "1 Ga at 1.88 Å, 1 Cu at 2.07 Å and 1 Na at 2.30 Å"}, "shortest_distances_of_other_pairs_Å": {"Cu–Ga": 2.97, "Na–Ga": 3.78, "Na–Cu": 3.8}, "lowest_mixture_of_other_formulas": [{"formula": "NaGaF4", "space_group": "Pbcn", "share_of_atoms": 0.667, "formation_energy_eV_per_atom": -2.993, "structure_is_by_analogy": true}, {"formula": "CuF2", "space_group": "P2_1/c", "share_of_atoms": 0.333, "formation_energy_eV_per_atom": -1.878, "structure_is_from": "the Materials Project"}], "energy_above_that_mixture_meV_per_atom": 10}, "notes_on_the_results": {"notes": ["The lowest orders that were compared lie within 1 meV per magnetic atom of each other, so in this method the crystal would order only below about 10 K, if at all, unless other pairs of spins couple more strongly.", "The crystal's relaxation began in space group P-31c with 18 atoms in the primitive cell, and didn't keep that symmetry.", "Through its 6 F, Na shares corners with 6 Cu and 6 Ga. Through its 6 F, Cu shares edges with 3 Ga, and corners with 6 Na. Through its 6 F, Ga shares edges with 3 Cu, and corners with 6 Na.", "The magnetic order is undecided, since the lowest states are too close to rank with confidence.", "Occupations of the d shells' natural orbitals, out of 1 for each spin, with U = 3 eV on Cu: Cu, majority 1.00 × 3, 0.99 × 2 and minority 1.00 × 4, 0.18.", "The electrons with a U may settle in several states, and this is the lowest that a search found in this cell. The orbitals with a U have less symmetry than the starting structure, and the atoms were free to follow.", "The band gap is indirect, from Γ to a point near k = (0.45, 0, −0.49). Both edges of the gap belong to the minority spin. The least direct gap within one spin lies at a point near k = (0.36, 0.01, 0.46). Here k is in the reciprocal axes of the conventional cell."]}, "run_times": {"relaxation_and_ground_state": ["The learned potential PET-MAD, first guess at the structure, which DFT may not use (18 atoms): 13 s on 4 vCPUs (AMD EPYC).", "r²SCAN+U single point (18 atoms, 48 k-points, spin-polarised): 38 s on 4 vCPUs (Intel Xeon).", "r²SCAN+U search for the lowest filling of the orbitals, 3 runs (18 atoms, 12 k-points, spin-polarised, light settings): 13 s to 3.4 min each on 4 vCPUs (Intel Xeon), summing to 5.9 min.", "r²SCAN+U single point, 13 runs (18 atoms): from 12 s (48 k-points, light settings) to 77 s (48 k-points, spin-polarised) on 4 vCPUs (Intel Xeon), summing to 7.2 min.", "r²SCAN+U single point, 9 runs (spin-polarised, light settings): from 6 s (18 atoms, 80 k-points) to 37 s (36 atoms, 40 k-points) on 16 vCPUs, summing to 2.4 min.", "r²SCAN+U relaxation, 5 runs (18 atoms, spin-polarised): from 14 s (48 k-points, 5 steps) to 37 s (160 k-points, 2 steps) on 16 vCPUs (Intel Xeon), summing to 2.1 min.", "r²SCAN+U single point with band energies, 2 runs (18 atoms, 160 k-points, spin-polarised): 18 s (bands at 32 k-points) and 35 s (bands at 79 k-points) on 16 vCPUs (Intel Xeon).", "Together these used 2.4 vCPU-hours."]}}